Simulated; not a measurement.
{"formula": "Pa(SO4)2F", "space_group": "P-3m1", "property": "refractive index and optical absorption", "method": {"name": "r²SCAN by independent particles, moved to HSE06's gap, without excitons, local fields, phonons or spin–orbit coupling", "program": "dft", "known_error": "In our tests on 54 crystals with direct gaps over 1.2 eV, it missed the refractive index measured below the gap by 3% on average, while Abbe numbers were about a quarter too high, and absorption near the edge was often only half the measured."}, "notes": ["The onsets share the error of HSE06's gap. In our three tests on gaps that end in an empty f level, HSE06 without spin–orbit coupling lay 0 to 1.1 eV above the measured optical gap.", "The remaining notes are on the crystal's structure and ground state.", "Few compounds of Pa have been made, so a missing competing phase is likelier than usual.", "Where empty 5f levels set the gap, that in r²SCAN can be far narrower than a hybrid functional's, and we haven't tested it against measurement.", "With spin–orbit coupling a gap in r²SCAN is usually too narrow, so it needn't be nearer the real one than the gap without."], "caution": "Some of these results are doubtful; see the notes after them.", "structure": {"cell": {"a": 6.013, "c": 4.656}, "sites": [["Pa", "1a", 0, 0, 0], ["S", "2d", "1/3", "2/3", 0.2924], ["O", "2d", "1/3", "2/3", 0.5989], ["O", "6i", 0.2009, 0.7991, 0.1731], ["F", "1b", 0, 0, 0.5]], "relaxed_in": "r²SCAN", "starting_structure": "a calculated one from the Alexandria database"}, "values": {"refractive_index_at_long_wavelengths": 1.91, "electronic_permittivity": 3.66, "refractive_index_at_589_nm": 1.98, "refractive_index_at_589_nm_by_polarisation": {"across c": 2.03, "along c": 1.9}, "birefringence_at_long_wavelengths": 0.095, "birefringence_at_589_nm": 0.123, "abbe_number": 15, "onset_of_direct_absorption_at_1_per_μm_eV": 3.62, "onset_above_band_gap_eV": 0.0, "onset_of_direct_absorption_at_10_per_μm_eV": 3.74, "direct_absorption_at_589_nm_per_μm": 0, "efficiency_of_an_ideal_solar_cell_0.5_μm_thick_by_direct_absorption_percent": 0.8}, "ground_state": {"method": "r²SCAN", "program": "dft", "energy_above_hull_meV_per_atom": 0, "magnetic_order": "none"}, "notes_on_the_results": {"notes": ["Every transition is moved up by 1.28 eV, which makes the least direct gap 3.62 eV, as in HSE06. That is also its band gap.", "The transition across r²SCAN's least direct gap, at L, is weak: its Kane energy 2|p|²/m is 0.15 eV, as a mean over polarisations (0.23 across c and 0.00 along c). No transition at that point up to 3.0 eV higher has a mean Kane energy of 1 eV.", "Some polarisation reaches 1 per μm at 3.62 eV, and at 3.74 eV all of them do, a spread of 0.12 eV. By axis, it is first reached at 3.62 eV across c and 3.74 eV along c.", "Up to 11 eV, the mean ε₂, smoothed by 0.1 eV, has 7 peaks, of which the lowest in energy and the most prominent are 5.4 at 4.2 eV, 3.0 at 6.0 eV, 1.7 at 6.9 eV and 1.7 at 8.6 eV.", "Local fields, which are strong in a molecule or a molecular ion, would lower the index most along its bonds, and can halve the birefringence. If p, d or f levels of Pa form a band edge, spin–orbit coupling mixes them, which can brighten a weak or forbidden transition, though not one that parity forbids, and can shrink the spread between polarisations. r²SCAN misplaces the f levels of Pa, so the transitions from or to them are unreliable.", "Spin–orbit coupling, which is left out, narrows the least direct gap by 0.15 eV, and may move the onsets by as much."]}, "run_times": {"this_property": ["HSE06 single point with band energies (12 atoms, 80 k-points, bands at 4 k-points): 71 s on 16 vCPUs (Intel Xeon).", "r²SCAN single point with independent-particle optics (12 atoms, 150 k-points, 86 bands, k·p interpolation between the k-points): 44 s on 4 vCPUs (Intel Xeon).", "r²SCAN single point with independent-particle optics (12 atoms, 150 k-points, 1 k-point for the optics, 30 empty bands): 18 s on 4 vCPUs (Intel Xeon).", "Together these used 23 vCPU-minutes."]}}